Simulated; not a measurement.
{"formula": "La3Y13O24", "space_group": "C2", "property": "spontaneous polarisation and its reversal", "method": {"name": "r²SCAN, by the Berry phase along a path from a relaxed non-polar structure, at 0 K", "program": "The DFT code, with our own scripts for that structure, the path, the branch and the barrier", "known_error": "In our tests on 22 ferroelectric phases, the polarisation at 0 K was typically 28% from the one measured at finite temperature and usually too high, by half or more in all five with barriers under 5 meV per atom. At worst it was 6.6 times the measured one in SrBi₂Ta₂O₉ and 3.5 times in Sn₂P₂S₆, or 1.9 and 2.3 times other published values, which we took up only after seeing those misses. No measurement tests the barrier or the field."}, "notes": ["The polarisation by this route is the change from the reference, a non-polar structure halfway to the reversed crystal, on the one branch that the Berry phase follows over 7 points of a path from there to the crystal, which are interpolated and not relaxed. It is the charge that this route carries, and one that moves other atoms, or turns whole molecules, can give another size or the opposite sign.", "The reference was relaxed with its symmetry held, and is given with its own axes, origin and order of sites.", "The shifts of the crystal's sites run from the reference to the crystal, and are measured from the mean of the O atoms.", "The reference is the top of the path. Another route could be easier.", "The ideal field comes from the path's steepest slope of the energy against the polarisation, with the whole crystal turning over at once. Real crystals switch at far lower fields, by moving the walls between domains, if they don't break down first.", "Of five far references that were found, DFT was given only the two that a learned potential, PET-OMat, chose after relaxing each itself. No value here is the potential's.", "References were sought only in the crystal's primitive cell. An antipolar order that needs a larger cell wasn't tried, and could lie far lower, even below the crystal.", "Beside a near reference, a far one is taken for the top of the polar well only where a firm path with a low barrier leads to it.", "The remaining notes are on the crystal's structure and ground state.", "The gap in r²SCAN is typically 20 to 30% too narrow, by our tests."], "caution": "Some of these results are doubtful; see the notes after them.", "values": {"spontaneous_polarisation_μC_per_cm2": null, "switching_barrier_upper_bound_meV_per_atom": 168, "polar_well_depth_upper_bound_meV_per_atom": 168, "ideal_switching_field_upper_bound_MV_per_cm": 57.6, "polarisation_by_this_route_μC_per_cm2": 56.3, "its_components_along_the_axes_μC_per_cm2": {"b": 56.3}, "quanta_between_branches_μC_per_cm2": {"b": 27.7}, "shifts_along_the_polarisation_Å": {"La1": 0.16, "La2": 0.45, "Y1": 0.05, "Y2": 1.25, "Y3": 0.39, "Y4": 0.64, "Y5": 0.68, "Y6": 0.47, "Y7": 0.27, "Y8": 0.25, "O1": 0.23, "O2": 0.02, "O3": 0.29, "O4": 0.17, "O5": 0.61, "O6": -0.87, "O7": 0.5, "O8": -0.69, "O9": 0.43, "O10": -0.53, "O11": -0.63, "O12": 0.46}, "reference_band_gap_eV": 3.52, "reference_energy_above_the_crystal_meV_per_atom": 168, "reference_structure": {"space_group": "F222", "cell": {"a": 9.395, "b": 16.082, "c": 16.308}, "sites": [["La", "4a", 0, 0, 0], ["La", "8g", 0, 0, 0.2724], ["Y", "4b", 0, 0, 0.5], ["Y", "8f", 0, 0.2305, 0], ["Y", "8j", 0.0415, 0.25, 0.25], ["Y", "16k", 0.2303, 0.1373, 0.3912], ["Y", "16k", 0.2326, 0.1242, 0.8628], ["O", "8f", 0, 0.3655, 0], ["O", "8g", 0, 0, 0.1392], ["O", "8h", 0.25, 0.25, 0.6028], ["O", "8i", 0.25, 0.1454, 0.25], ["O", "16k", 0.1007, 0.1377, 0.7431], ["O", "16k", 0.1045, 0.2434, 0.121], ["O", "16k", 0.1524, 0.1219, 0.9941], ["O", "16k", 0.16, 0.0032, 0.387]]}}, "structure": {"cell": {"a": 15.157, "b": 10.759, "c": 10.746, "beta": 134.78}, "sites": [["La", "2a", 0, 0, 0], ["La", "4c", 0.2199, 0.5264, 0.9707], ["Y", "2a", 0, 0.4899, 0], ["Y", "2b", 0, 0.0599, 0.5], ["Y", "2b", 0, 0.5624, 0.5], ["Y", "4c", 0.0048, 0.7742, 0.2538], ["Y", "4c", 0.0065, 0.2806, 0.2618], ["Y", "4c", 0.2191, 0.0282, 0.4716], ["Y", "4c", 0.2476, 0.7792, 0.7123], ["Y", "4c", 0.2492, 0.2751, 0.7792], ["O", "4c", 0.0971, 0.406, 0.7005], ["O", "4c", 0.0968, 0.6467, 0.9926], ["O", "4c", 0.098, 0.9076, 0.4873], ["O", "4c", 0.1056, 0.153, 0.2232], ["O", "4c", 0.1229, 0.1422, 0.771], ["O", "4c", 0.1275, 0.9043, 0.9759], ["O", "4c", 0.1298, 0.636, 0.478], ["O", "4c", 0.131, 0.4204, 0.2822], ["O", "4c", 0.1329, 0.3649, 0.0162], ["O", "4c", 0.134, 0.6855, 0.7497], ["O", "4c", 0.1421, 0.1761, 0.5242], ["O", "4c", 0.1487, 0.8749, 0.2736]], "relaxed_in": "r²SCAN", "starting_structure": "a guess, made by putting other elements into another crystal's structure, and relaxing or resizing it with learned potentials"}, "ground_state": {"method": "r²SCAN", "program": "dft", "energy_above_hull_meV_per_atom": 17, "magnetic_order": "none"}, "notes_on_the_results": {"notes": ["The polarisation is given as this route's and not as the crystal's, since the crystal nearly has a centre of symmetry but for the order of its elements. The route takes ions to other sites, and the crystal's own distortion may give far less.", "The path has a gap at every point that was calculated.", "The search went on to far references, which take a large shear, or a shift of over 1.2 Å for some atom or 0.56 Å as a root mean square. Their paths' values are printed only for comparison, since a real crystal may well not switch by so long a route.", "A far one, in space group P-1, lies 118 meV per atom above the crystal. Its unrelaxed path's barrier is 240 meV per atom, and it carries 0.9 μC/cm².", "A far one, in space group F222, lies 303 meV per atom above the crystal. Its unrelaxed path's barrier is 303 meV per atom, and it carries 13.0 μC/cm²."]}, "run_times": {"this_property": ["r²SCAN relaxation, 8 runs (40 atoms): from 10 s (16 k-points, 2 steps) to 58 s (3×3×3 k-mesh, 14 steps) on 16 vCPUs, summing to 3.5 min.", "r²SCAN single point, 4 runs (40 atoms, 4×4×4 k-mesh): 21 to 33 s each on 16 vCPUs (AMD EPYC), summing to 1.9 min.", "r²SCAN single point with band energies, 6 runs (40 atoms): from 15 s (3×3×3 k-mesh, bands at 30 k-points) to 58 s (3×3×3 k-mesh, bands at 107 k-points) on 16 vCPUs (AMD EPYC), summing to 3.8 min.", "r²SCAN single point with Berry-phase polarisation, 2 runs (40 atoms, 3×3×3 k-mesh): 4.1 to 5.2 min each on 4 vCPUs (AMD EPYC).", "r²SCAN single point with Berry-phase polarisation, 25 runs (40 atoms, 3×3×3 k-mesh): 84 s to 3.9 min each on 16 vCPUs, summing to 55 min.", "The learned potential PET-OMat, screening of polarisation-switching paths (40 atoms, 5 paths): 54 s on 4 vCPUs (AMD EPYC).", "Together these used 18 vCPU-hours."]}}